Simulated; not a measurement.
{"formula": "Ba3CaH7", "space_group": "Cmcm", "property": "relaxed structure and formation energy", "method": {"name": "r²SCAN", "program": "dft", "known_error": "On compounds other than oxides and halides in our tests, it missed measured formation enthalpies by 0.06 eV per atom and volumes by 1.6% on average. Its competing phases and elements may have used any of our builds. Put on one zero, their energies agreed within 0.13 meV per atom in nine of ten, but about one magnetic run in fifty ended in another state."}, "notes": ["The hull is built from a list of measured and predicted phases of these elements, in the same method. Most of those were relaxed by a learned potential and then loosely by DFT, which in a few left the potential's cell as it was.", "The states at the Fermi level are averaged over about 0.1 eV.", "The formation energy leaves out zero-point energy, which matters with so much hydrogen.", "A label such as Ba1 counts that element's sites, in the structure's order.", "The formation energy is relative to bcc Ba, fcc Ca and H₂ molecules.", "Our list of phases has no other structure of this formula, so none was compared."], "values": {"formation_energy_eV_per_atom": -0.565, "energy_above_hull_meV_per_atom": 53, "cohesive_energy_eV_per_atom": 2.8, "band_gap_eV": 0.0, "states_at_fermi_level_per_eV_per_atom": 0.29, "unenhanced_sommerfeld_coefficient_mJ_per_K2_per_mol_of_atoms": 0.68, "density_g_per_cm3": 3.39, "volume_Å3_per_atom": 20.46, "magnetic_order": "none", "dimensions_of_bonding": 3, "is_polar": false, "nearest_neighbours_Å": {"Ca–H": 2.31, "Ba–H": 2.6}, "neighbours": {"Ba1": "8 H (2 at 2.67, 2 at 2.68 and 4 at 2.88 Å) [BaH₈ cube]", "Ba2": "7 H at 2.60 to 2.79 Å", "Ca": "6 H (4 at 2.31 and 2 at 2.34 Å) [CaH₆ octahedron, angles 80 to 100°]", "H1 and H3": "4 Ba at 2.60 to 2.68 Å", "H2": "2 Ca at 2.34 Å (134° apart) and 2 Ba at 2.79 Å", "H4": "1 Ca at 2.31 Å and 3 Ba (1 at 2.71, 1 at 2.75 and 1 at 2.88 Å)"}, "shortest_distances_of_other_pairs_Å": {"Ba–Ba": 3.97}, "lowest_mixture_of_other_formulas": [{"formula": "BaH2", "space_group": "Pnma", "share_of_atoms": 0.682, "formation_energy_eV_per_atom": -0.637, "structure_is_from": "the Materials Project"}, {"formula": "CaH2", "space_group": "Pnma", "share_of_atoms": 0.273, "formation_energy_eV_per_atom": -0.673, "structure_is_from": "the Materials Project"}, {"formula": "Ba", "share_of_atoms": 0.045}], "energy_above_that_mixture_meV_per_atom": 53}, "structure": {"cell": {"a": 8.489, "b": 12.297, "c": 8.626}, "sites": [["Ba", "4a", 0, 0, 0], ["Ba", "8g", 0.2338, 0.2661, 0.25], ["Ca", "4b", 0, 0.5, 0], ["H", "4c", 0, 0.129, 0.25], ["H", "4c", 0, 0.4253, 0.25], ["H", "4c", 0, 0.8723, 0.25], ["H", "16h", 0.2091, 0.3807, 0.5229]], "relaxed_in": "r²SCAN", "before_relaxation": {"source": "a calculated one from the Alexandria database", "space_group": "Cmcm", "cell": {"a": 8.487, "b": 12.273, "c": 8.624}, "sites": [["Ba", "4a", 0, 0, 0], ["Ba", "8g", 0.2337, 0.2661, 0.25], ["Ca", "4b", 0, 0.5, 0], ["H", "4c", 0, 0.1284, 0.25], ["H", "4c", 0, 0.425, 0.25], ["H", "4c", 0, 0.8718, 0.25], ["H", "16h", 0.2093, 0.3809, 0.5232]]}}, "notes_on_the_results": {"notes": ["DFT reaches this structure both by itself and after a learned potential has taken the relaxation's first steps. No distortion of lower symmetry was looked for, except any that an order of spins or orbitals brings, so the crystal may be unstable against one.", "Through its 8 H, Ba1 shares edges with 10 Ba and 2 Ca. Through its 7 H, Ba2 shares edges with 7 Ba and 2 Ca, and corners with 1 Ba and 2 Ca. Through its 6 H, Ca shares edges with 6 Ba, and corners with 4 Ba and 2 Ca (Ca–H–Ca 134°).", "No moments survive from a start with parallel spins.", "Its Fermi level lies about 0.8 eV above a gap of about 1.9 eV, with 2 electrons between them for every 22 atoms."]}, "run_times": {"relaxation_and_ground_state": ["The learned potential PET-MAD, first guess at the structure, which DFT may not use (22 atoms): 20 s on 4 vCPUs (Intel Xeon).", "r²SCAN single point, 3 runs (22 atoms): from 15 s (72 k-points, light settings) to 44 s (3×3×3 k-mesh, spin-polarised) on 4 vCPUs (Intel Xeon), summing to 92 s.", "r²SCAN single point, 2 runs (22 atoms): 7 s (72 k-points, spin-polarised, light settings) and 9 s (192 k-points) on 16 vCPUs (Intel Xeon).", "r²SCAN relaxation, 2 runs (22 atoms): 10 s (48 k-points, 2 steps) and 21 s (90 k-points, 5 steps) on 16 vCPUs (Intel Xeon).", "r²SCAN single point with band energies (22 atoms, 128 k-points, bands at 106 k-points): 38 s on 16 vCPUs (Intel Xeon).", "Together these used 30 vCPU-minutes."]}}